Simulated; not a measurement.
{"formula": "Ag2ZnIn2S5", "space_group": "Cm", "property": "point defect", "of": {"defect": "In on Zn's site"}, "method": {"name": "r²SCAN supercell at one k-point, searched from several starting structures in PBEsol, corrected for its size, and set against HSE06's band edges", "program": "VASP 6.6.1, with our DFT code for the band edges and the permittivity, and pydefect 0.10.1 for the correction", "known_error": "This sort of defect wasn't checked systematically, but donors' levels deeper than 0.1 eV were 0.4 eV from measured ones on average, and anion vacancies' 0.6 eV; formation energies were 0.5 eV off for Schottky and Frenkel pairs, nearly all in halides, and a like calculation of neutral oxygen vacancies was 0.8 eV off."}, "notes": ["Charges from +1 to −1 were calculated, in a supercell of 50 atoms whose images lie 9.9 Å apart. There, at one mean-value k-point, away from Γ, VASP relaxed twelve defect structures with PBEsol, and then, with r²SCAN, the best at each charge that the defect held. A relaxation stops, often at its first step in the second functional, once it is predicted to gain under 4 meV more in the first or 8 meV in the second, and that gain is counted. One that runs out of steps may have up to 50 meV left. The size correction (after Kumagai and Oba) uses a static permittivity of 9.2 to 10.2 by axis.", "Only the nearest neighbours are listed, so longer bonds may be left out.", "The remaining notes are on the crystal's structure and ground state.", "r²SCAN puts Cu's and Ag's filled d levels too high, so such a compound's gap is typically 0.6 to 1.1 eV too narrow, and can close."], "caution": "Some of these results are doubtful; see the notes after them.", "structure": {"cell": {"a": 20.972, "b": 3.984, "c": 5.849, "beta": 106.12}, "sites": [["Ag", "2a", 0, 0, 0], ["Ag", "2a", 0.2118, 0, 0.206], ["Zn", "2a", 0.4117, 0, 0.4127], ["In", "2a", 0.6032, 0, 0.6118], ["In", "2a", 0.8092, 0, 0.8003], ["S", "2a", 0.1066, 0, 0.8678], ["S", "2a", 0.3167, 0, 0.067], ["S", "2a", 0.5033, 0, 0.2746], ["S", "2a", 0.7061, 0, 0.4747], ["S", "2a", 0.903, 0, 0.6209]], "relaxed_in": "r²SCAN", "starting_structure": "a calculated one, made by putting other elements into a structure from the Materials Project or the Crystallography Open Database and relaxing it with the learned potential PET-OMat"}, "values": {"host_band_gap_eV": 1.24, "stable_charges": [1, 0], "transition_levels": [{"charges": "+1/0", "above_valence_band_eV": 1.22, "below_conduction_band_eV": 0.02, "kind": "shallow donor"}], "formation_energy_with_fermi_level_at_valence_band_top_eV": {"+1": -0.61, "0": 0.61}, "formation_energy_with_fermi_level_in_mid_gap_eV": 0.01, "growth_for_these_energies": {"favours_the_defect": "most", "chemical_potentials_from_elements_at_0_K_eV": {"In": -0.93, "Zn": -1.28}, "in_equilibrium_with": ["the phases into which the crystal would decompose, in its place", "elemental Ag", "solid ZnS from the Materials Project", "solid AgInS₂ from the Materials Project", "solid AgIn₅S₈ from the Materials Project"]}, "opposite_growth": {"chemical_potentials_from_elements_at_0_K_eV": {"In": -2.06, "Zn": -1.93}, "in_equilibrium_with": ["the phases into which the crystal would decompose, in its place", "solid ZnS from the Materials Project", "solid AgInS₂ from the Materials Project", "solid AgS₂ (structure by analogy)", "solid Ag₂S from the Materials Project"], "adds_to_formation_energy_eV": 0.48}}, "ground_state": {"method": "r²SCAN", "program": "our DFT code", "energy_above_hull_meV_per_atom": 21, "magnetic_order": "none"}, "notes_on_the_results": {"notes": ["Aligned by the mean electrostatic potential, HSE06's valence-band top lies 0.47 eV below r²SCAN's, and its conduction-band bottom 0.18 eV above r²SCAN's, whose gap is 0.60 eV with the supercell's settings. Unless it is said below, a deep level stays put while those edges move, so its depth changes by that edge's shift.", "The level (+1/0) is shallow: no deeper state of its electron was found by a search that began in PBEsol, and a hydrogen-like model with a calculated band mass of 0.16 free-electron masses binds it by roughly 0.023 eV.", "At a charge of +1, it has 4 S at 2.41 to 2.52 Å, where Zn had 4 S at 2.28 to 2.41 Å.", "These energies put the crystal 21 meV per atom above its competing phases of other formulas, which is within the functional's error, so it is taken as level with them, which narrows the chemical potentials' range or fixes them.", "At a charge of −1 the extra electrons spread widely from each of the search's usual starting structures that settled in PBEsol, whose conduction band lies too low. So four distorted starting structures were relaxed again at a k-point where that band lies 0.42 eV higher. The lowest structure that kept those electrons localised was relaxed in r²SCAN at the usual k-point, and kept them there too.", "With the Fermi level at the valence-band top, the formation energy is 2.84 eV at a charge of −1. By these runs that charge is never stable, and in a larger cell the defect may not keep it.", "With the Fermi level less than 0.61 eV above the valence-band top its energy is below zero, so it would form until it had pushed the Fermi level back."]}, "run_times": {"this_property": ["Our DFT code, r²SCAN single point (10 atoms, 40 k-points): 11 s on 4 vCPUs (Intel Xeon Platinum 8259CL).", "Our DFT code, HSE06 single point (10 atoms, 100 k-points): 4.2 min on 16 vCPUs (AMD EPYC).", "Our DFT code, r²SCAN single point with band energies (10 atoms, 100 k-points, bands at 4 k-points): 17 s on 4 vCPUs (AMD EPYC).", "Our DFT code, r²SCAN DFPT Γ-point phonons, permittivity and Born charges with their ground state (10 atoms, 160 k-points, further k-points of its own for the field's response): 12 min on 4 vCPUs (Intel Xeon Platinum 8124M).", "pydefect, finite-size charge corrections, 17 runs: 2 to 3 s each on 4 vCPUs, summing to 44 s.", "Its runs, timed or not, include those on the perfect crystal, and any on an element, but not those behind its hull of competing phases."]}}